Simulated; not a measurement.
{"formula": "SiSeS", "space_group": "Ima2", "property": "effective masses", "method": {"name": "r²SCAN+rVV10 without spin–orbit coupling or phonons, as the bare bands' conductivity masses, averaged over each edge's carriers at 300 K", "program": "The DFT code and BoltzTraP2 26.3.1", "known_error": "In our tests against HSE06 with spin–orbit coupling, r²SCAN's mean masses were 8% off for the electrons of 12 semiconductors and 13% off for the holes of nine, which were mostly too light."}, "notes": ["A carrier's mass is the harmonic mean over directions.", "The distance to the next band is the least at one k-point, among the states within 0.1 eV of the edge.", "Coordinates of k are in the reciprocal axes of the conventional cell.", "The remaining notes are on the crystal's structure and ground state.", "The gap in r²SCAN+rVV10 is typically 20 to 30% too narrow, by our tests."], "structure": {"cell": {"a": 5.672, "b": 5.731, "c": 9.7}, "sites": [["Si", "4a", 0, 0, 0], ["Se", "4b", 0.25, 0.2289, 0.1238], ["S", "4b", 0.25, 0.6974, 0.383]], "relaxed_in": "r²SCAN+rVV10", "starting_structure": "a calculated one from the Open Quantum Materials Database"}, "values": {"electron_mass_mₑ": 0.83, "electron_masses_by_direction_mₑ": {"along c": 0.6, "along b": 0.63, "along a": 2.8}, "electron_density_of_states_mass_mₑ": 1.2, "effective_density_of_conduction_states_at_300_K_per_cm3": 3.3e+19, "conduction_bottom_at": "zone-boundary point k = (0, 0, 1)", "distance_to_the_next_conduction_band_eV": 1.22, "hole_mass_mₑ": 2.0, "hole_masses_by_direction_mₑ": {"along a": 1.2, "along b": 1.8, "along c": 7.0}, "hole_density_of_states_mass_mₑ": 3.4, "effective_density_of_valence_states_at_300_K_per_cm3": 1.6e+20, "valence_top_at": "near k = (0, 0.57, 0)", "distance_to_the_next_valence_band_eV": 0.73}, "ground_state": {"method": "r²SCAN+rVV10", "program": "dft", "energy_above_hull_meV_per_atom": 15, "magnetic_order": "none"}, "run_times": {"this_property": ["r²SCAN+rVV10 single point with band energies, 3 runs (6 atoms, 72 k-points): from 8 s (bands at 1 k-point) to 10 s (bands at 4 k-points) on 4 vCPUs (AMD EPYC), summing to 28 s.", "r²SCAN+rVV10 single point with band energies, 4 runs (6 atoms, 72 k-points): from 9 s (bands at 242 k-points) to 10 s (bands at 320 k-points) on 16 vCPUs (AMD EPYC), summing to 37 s.", "BoltzTraP2, band interpolation and Boltzmann transport (6 atoms, 2 bands, 516 irreducible k-points): 19 s on 4 vCPUs (AMD EPYC).", "Together these used 13 vCPU-minutes."]}}